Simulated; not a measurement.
{"formula": "Rb3NaCr2Cl9", "space_group": "P-3m1", "property": "magnetic ground state among collinear orders", "method": {"name": "r²SCAN+U+rVV10 (U = 1 eV on Cr)", "program": "dft", "known_error": "On oxides and halides with a U in our tests, it told rightly whether a magnet has a net moment or is an antiferromagnet in 158 of 184, missed measured ordered moments by 0.3 μB on average, and gave an order to 10 of 11 that really have none. Its competing phases and elements may have used any of our builds. Put on one zero, their energies agreed within 0.13 meV per atom in nine of ten, but about one magnetic run in fifty ended in another state."}, "notes": ["The moments are spins alone, and a site's is that within a sphere whose radius is about 0.4 of its atom's shortest bond.", "In our tests on five chlorides and bromides, the gap in r²SCAN with a U was up to 1.5 eV too narrow."], "caution": "Some of these results are doubtful; see the notes after them.", "values": {"magnetic_order": "ferromagnetic", "kind_of_order_is_decided_in_this_method": false, "net_moment_μB_per_formula_unit": 7.0, "magnetisation_T": 0.22, "site_moments_μB": {"Cr": 3.11}, "list_of_orders": [{"order": "parallel spins", "energy_meV_per_magnetic_atom": 0}, {"order": "spins opposed in none of the Cr–Cr pairs at 4.94 Å, none at 5.01 Å, none at 7.01 Å and all at 7.11 Å", "energy_meV_per_magnetic_atom": 0.8}, {"order": "spins opposed in half of the Cr–Cr pairs at 4.94 Å, none at 5.01 Å, all at 7.01 Å and all at 7.11 Å", "energy_meV_per_magnetic_atom": 1.6}, {"order": "spins opposed in half of the Cr–Cr pairs at 4.94 Å, none at 5.01 Å, all at 7.01 Å and none at 7.11 Å", "energy_meV_per_magnetic_atom": 1.9}, {"order": "spins opposed in all of the Cr–Cr pairs at 4.94 Å, all at 5.01 Å, none at 7.01 Å and none at 7.11 Å", "energy_meV_per_magnetic_atom": 169}]}, "structure": {"cell": {"a": 7.051, "c": 8.712}, "sites": [["Rb", "1a", 0, 0, 0], ["Rb", "2d", "1/3", "2/3", 0.3419], ["Na", "1b", 0, 0, 0.5], ["Cr", "2d", "1/3", "2/3", 0.8368], ["Cl", "3e", 0.5, 0, 0], ["Cl", "6i", 0.1737, 0.8263, 0.683]], "relaxed_in": "r²SCAN+U+rVV10 (U = 1 eV on Cr)", "starting_structure": "a calculated one from the Alexandria database"}, "ground_state": {"method": "r²SCAN+U+rVV10", "program": "dft", "energy_above_hull_meV_per_atom": 18}, "notes_on_the_results": {"notes": ["By their coarse meshes of k-points, the list's energies can be several meV off.", "The magnetic order is undecided, since the lowest states are too close to rank with confidence. The values are for one of them. The pairs that Cl bridges at over 140° are Cr–Cl–Cr at 4.97 Å (180°).", "This is the lowest state found from 13 collinear starts. The list's distances and energies, per Cr, are from rougher runs with fewer k-points, on the structure relaxed from parallel spins. In the rougher runs, an opposed order at +0.8 meV per Cr has a gap in r²SCAN+U+rVV10 that is 0.10 eV wider than parallel spins'. The list leaves out further states, from +4.1 up. In the list, the state at +169 is a metal.", "In its magnetic order, a distortion strains the crystal by up to 1.1% and shifts atoms by up to 0.04 Å, which is averaged out in the structure that is given. Before that averaging, Cr has 6 Cl at 2.33 to 2.51 Å.", "The electrons with a U may settle in several states, and this is the lowest that a search found in this cell. A run that starts from free atoms' orbitals, with high parallel spins, ends instead in a metal. That lies 3 meV per atom above the lowest state that a search of the orbitals finds, with both on a starting guess that a learned potential had relaxed and DFT hadn't."]}}